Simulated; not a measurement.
{"formula": "TiRh4", "space_group": "I4/m", "property": "electric field gradients and quadrupole couplings", "method": {"name": "r²SCAN", "program": "dft", "known_error": "In our tests on 74 crystals, 83 quadrupole couplings of various elements lay typically 10% from the measured ones, and within 25% four times in five, though small ones can be far off."}, "notes": ["The gradients are for atoms at rest. Vzz is the tensor's principal value of largest size. A coupling is the size of eQVzz/h, for the isotope's tabulated quadrupole moment Q (Stone, IAEA, INDC(NDS)-0833, 2021)."], "caution": "Some of these results are doubtful; see the notes after them.", "values": {"sites": {"Ti": {"Vzz_1e21_V_per_m2": 0.7, "asymmetry": 0.0, "Vzz_axis": "along c", "isotope": "49Ti", "quadrupole_coupling_size_MHz": 4.2, "highest_NQR_line_MHz": 0.9}, "Rh": {"Vzz_1e21_V_per_m2": 2.54, "asymmetry": 0.45}}}, "structure": {"cell": {"a": 6.005, "c": 3.877}, "sites": [["Ti", "2a", 0, 0, 0], ["Rh", "8h", 0.1967, 0.3966, 0]], "relaxed_in": "r²SCAN", "starting_structure": "a calculated one from the Alexandria database"}, "ground_state": {"method": "r²SCAN", "program": "dft", "energy_above_hull_meV_per_atom": 74, "magnetic_order": "none"}, "notes_on_the_results": {"notes": ["At Rh, a coarser mesh of k-points may change the gradient by up to a quarter, or by 0.04 × 10²¹ V/m² where it is small."]}, "run_times": {"this_property": ["r²SCAN single point with electric field gradients (5 atoms, 5,625 k-points): 7 s on 16 vCPUs (AMD EPYC).", "r²SCAN single point with electric field gradients (5 atoms, 2,916 k-points): 31 s on 4 vCPUs (Intel Xeon).", "Together these used 3.9 vCPU-minutes."]}}